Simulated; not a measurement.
{"formula": "Ir2FeGa", "space_group": "Fm-3m", "property": "orbital make-up of the electronic states", "method": {"name": "r²SCAN, with Löwdin's projections of the states", "program": "our DFT code", "known_error": "In our tests on 61 crystals, our DFT code and VASP agreed within 0.05 eV on a centre and 1 point on a share nine times in ten, but another choice of orbitals often changes a share by 10 to 60% of itself, and typically moves a centre by 0.1 eV, or by 0.3 for an early metal's d and 0.7 for a metal's p."}, "notes": ["Our DFT code projects the states on free atoms' orbitals, made orthogonal by Löwdin's method, and our own script averages over energy, so counts and shares are approximate.", "A shell's centre is the mean energy of the middle 80% of its filled states, over all its element's atoms, and its marks are the means around their 10% and 90% points. Its count includes its share of the bonds, so a formally empty shell has one too.", "Energies are from the Fermi level, and states are counted down to −12 eV, or −17 for Ga 4s and Ga 4p. A shell may have gaps between its marks, so its centre is a mean and needn't be a level. Weight in a distant band can pull a mark far out, and the centre too.", "Densities of states are of both spins, and are converged to about 5%, except beside narrow peaks and in dips. Those at the Fermi level are averaged over about 0.1 eV, so beside a steep edge they take in its tail.", "The rest of the states lies in shells that aren't named, such as most elements' outer s, or in no orbital, as between the atoms. Most metals' empty p shells aren't projected on, so their neighbours' counts and shares take in part of that weight.", "These states are calculated without spin–orbit coupling, which would split Ir 5d.", "The remaining notes are on the crystal's structure and ground state.", "r²SCAN can give a metal moments that are too large, or that the real one lacks, and can choose the wrong order."], "structure": {"cell": {"a": 6.027}, "sites": [["Ir", "8c", 0.25, 0.25, 0.25], ["Fe", "4a", 0, 0, 0], ["Ga", "4b", 0.5, 0.5, 0.5]], "relaxed_in": "r²SCAN", "starting_structure": "a calculated one from the Open Quantum Materials Database"}, "values": {"filled_shells": {"Ir 5d": {"electrons_per_atom": 8.1, "centre_eV": -3.81, "lower_mark_eV": -6.4, "upper_mark_eV": -1.6}, "Fe 3d": {"electrons_per_atom": 6.4, "centre_eV": -4.46, "lower_mark_eV": -6.4, "upper_mark_eV": -2.0}, "Ga 4s": {"electrons_per_atom": 1.2, "centre_eV": -8.69, "lower_mark_eV": -10.7, "upper_mark_eV": -3.6}, "Ga 4p": {"electrons_per_atom": 2.5, "centre_eV": -5.33, "lower_mark_eV": -8.2, "upper_mark_eV": -2.2}}, "states_at_the_fermi_level_per_eV_per_atom": 0.52, "mean_states_per_eV_per_atom_in_ranges_from_the_fermi_level": {"−1.5 to 0 eV": 0.3, "−0.3 to 0 eV": 0.27, "0 to 0.3 eV": 0.99, "0 to 1.5 eV": 1.01}, "shares_at_the_fermi_level_percent": {"Fe 3d": 52, "Ir 5d": 36, "Ga 4p": 5, "Ga 4s": 1, "the rest": 6}, "states_at_the_fermi_level_per_eV_per_atom_of_its_element": {"Ir 5d": 0.38, "Fe 3d": 1.09, "Ga 4s": 0.019, "Ga 4p": 0.1}}, "ground_state": {"method": "r²SCAN", "program": "our DFT code", "energy_above_hull_meV_per_atom": 0, "magnetic_order": "ferromagnetic"}, "notes_on_the_results": {"notes": ["Within 1.5 eV of the Fermi level the density of states, per eV and atom and averaged over about 0.1 eV, is highest (1.56) at +1.00 eV. It stays above half of that from +0.08 to +1.18 eV. Within 1.5 eV of the Fermi level it is lowest (0.076) at −0.35 eV."]}, "run_times": {"this_property": ["Our DFT code, r²SCAN single point with density of states (4 atoms, 10×10×10 k-mesh, 19×19×19 k-mesh for the density of states, spin-polarised): 28 s on 4 vCPUs (AMD EPYC)."]}}